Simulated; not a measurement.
{"formula": "CuCl", "space_group": "Pa-3", "property": "band gap under pressure", "method": {"name": "r²SCAN, from cells of slightly less and more volume with the shape and atoms relaxed, at 0 K", "program": "dft", "known_error": "In our tests of r²SCAN on nine mostly stiff crystals without moments, the gap's dE/d ln V was on average 1.0 eV from the measured one and its dE/dP 7 meV per GPa, though a soft crystal's error per GPa can be many times that."}, "notes": ["The remaining notes are on the crystal's structure and ground state.", "Another structure of this formula, one from Alexandria in space group I4/m, lies 49 meV per atom below the crystal.", "A real form can lie above another if it is made at high pressure or temperature. DFT can also misrank two forms, as r²SCAN puts rutile above anatase, and hcp Co above bcc.", "r²SCAN binds monovalent Cu in halides too weakly against divalent Cu and the metal, by 0.3 to 0.5 eV for each Cu atom in our tests against measurement. So it makes the real CuCl, CuBr and CuI unstable, and halides with less Cu too stable.", "r²SCAN puts Cu's and Ag's filled d levels too high, so such a compound's gap is typically 1 to 2 eV too narrow, and can close."], "values": {"gap_slope_with_pressure_meV_per_GPa": 38.2, "gap_slope_with_log_volume_eV": -2.52, "least_direct_gap_slope_with_log_volume_eV": -2.52, "hydrostatic_bulk_modulus_GPa": 66.0}, "measured": ["Measured on CuCl (sphalerite, F-43m): bulk modulus 39.3 GPa.", "Measured on CuCl (F-43m): bulk modulus 38.1 GPa (powder, high-pressure neutron diffraction).", "Measured on CuCl (F-43m): bulk modulus 39.8 GPa (from measured elastic constants).", "Measured on CuCl (F-43m): pressure slope of the gap 18 meV/GPa."], "structure": {"cell": {"a": 6.513}, "sites": [["Cu", "8c", 0.1188, 0.1188, 0.1188], ["Cl", "8c", 0.3432, 0.3432, 0.3432]], "relaxed_in": "r²SCAN", "starting_structure": "a calculated one from the Materials Project"}, "ground_state": {"method": "r²SCAN", "program": "dft", "energy_above_hull_meV_per_atom": 77, "band_gap_eV": 0.85, "magnetic_order": "none"}, "notes_on_the_results": {"notes": ["With 2% less and more volume (steps of 0.02 in ln V), and the shape and atoms relaxed, the pressure changes by +1.38 and −1.26 GPa, which is a bulk modulus of 66.0 GPa.", "The r²SCAN gap changes by +53 meV when squeezed and by −48 meV when stretched, so dE/d ln V is −2.52 eV and dE/dP is 38.2 meV per GPa.", "The gap stays direct, so the least direct gap has nearly the same slope."]}, "run_times": {"this_property": ["r²SCAN relaxation in a fixed cell, 3 runs (16 atoms, 128 k-points, 3 steps): 10 to 11 s each on 16 vCPUs (AMD EPYC), summing to 32 s.", "r²SCAN single point with band energies, 3 runs (16 atoms, 5×5×5 k-mesh, bands at 31 k-points): 17 to 19 s each on 4 vCPUs (AMD EPYC), summing to 53 s.", "Together these used 12 vCPU-minutes."]}}